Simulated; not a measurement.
{"formula": "Sc2VIr5B2", "space_group": "P4/mbm", "property": "plasma frequency and Fermi velocity", "method": {"name": "r²SCAN", "program": "The DFT code and BoltzTraP2 26.3.1", "known_error": "In our tests on 28 metals, its plasma frequencies missed the measured ones by 13% in the median and were mostly too high, most of all in the magnets Fe and FeSn, at 1.7 and 2.6 times the measured."}, "notes": ["BoltzTraP2 interpolated the bands from 286 irreducible k-points. The sums over the Fermi surface are at 300 K, without spin–orbit coupling. The plasma frequency is Drude's, unscreened. All electrons are taken to have one mean free path λ, which isn't calculated. Correlations that make electrons heavier are left out.", "These are the figures of the magnetic order that is given, and can change much with that order.", "The remaining notes are on the crystal's structure and ground state.", "r²SCAN can give a metal moments that are too large, or that the real one lacks, and can choose the wrong order."], "caution": "Some of these results are doubtful; see the notes after them.", "values": {"plasma_frequency_eV": 2.39, "rms_fermi_velocity_1e5_m_per_s": 3.62, "resistivity_times_mean_free_path_1e-16_ohm_m2": 34.9, "lowest_plasma_frequency_eV": 0.63, "highest_plasma_frequency_eV": 4.04, "resistivity_times_mean_free_path_along_best_axis_1e-16_ohm_m2": 12.5, "resistivity_times_mean_free_path_along_worst_axis_1e-16_ohm_m2": 346}, "structure": {"cell": {"a": 9.37, "c": 3.065}, "sites": [["Sc", "4g", 0.1765, 0.6765, 0], ["V", "2a", 0, 0, 0], ["Ir", "2c", 0, 0.5, 0.5], ["Ir", "8j", 0.0706, 0.2184, 0.5], ["B", "4g", 0.3775, 0.8775, 0]], "relaxed_in": "r²SCAN", "starting_structure": "a measured one from the Crystallography Open Database"}, "ground_state": {"method": "r²SCAN", "program": "dft", "energy_above_hull_meV_per_atom": 19, "magnetic_order": "antiferromagnetic"}, "notes_on_the_results": {"notes": ["The plasma frequency is 0.63 eV in the ab plane and 4.04 along c, with a root mean square of 2.39.", "The resistivity times λ is 346 × 10⁻¹⁶ Ω m² in the ab plane and 12.5 along c, with a harmonic mean of 34.9.", "Its free electrons move almost only along one direction. Such a metal often opens a gap by a Peierls distortion, which needs a larger cell or less symmetry than the relaxation allows."]}, "run_times": {"this_property": ["r²SCAN single point with band energies, 5 runs (20 atoms, 400 k-points, spin-polarised): from 32 s (bands at 50 k-points) to 67 s (bands at 320 k-points) on 16 vCPUs (AMD EPYC), summing to 4.3 min.", "BoltzTraP2, band interpolation and Boltzmann transport, 3 runs (20 atoms, 22 bands): from 3 s (50 irreducible k-points) to 5 s (286 irreducible k-points) on 4 vCPUs, summing to 13 s.", "Together these used 70 vCPU-minutes."]}}